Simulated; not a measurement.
{"formula": "C18H26N4NiO4", "space_group": "P-1", "property": "magnetic ground state among collinear orders", "method": {"name": "r²SCAN+rVV10", "program": "dft", "known_error": "On insulators without a U in our tests, it told rightly whether a magnet has a net moment or is an antiferromagnet in 124 of 135, missed measured ordered moments by 0.4 μB on average, and gave an order to 9 of 22 that really have none. Its competing phases and elements may have used any of our builds. Put on one zero, their energies agreed within 0.13 meV per atom in nine of ten, but about one magnetic run in fifty ended in another state."}, "notes": ["The moments are spins alone, and a site's is that within a sphere whose radius is about 0.4 of its atom's shortest bond.", "A label such as N1 counts that element's sites, in the structure's order.", "Without a U, the gap in r²SCAN+rVV10 of a compound with moments on an open d shell can be several times too narrow."], "caution": "Some of these results are doubtful; see the notes after them.", "values": {"magnetic_order": "ferromagnetic", "kind_of_order_is_decided_in_this_method": false, "net_moment_μB_per_formula_unit": 2.0, "magnetisation_T": 0.051, "site_moments_μB": {"N1": 0.04, "Ni": 1.63, "O1": 0.04, "O2": 0.04}}, "structure": {"cell": {"a": 8.064, "b": 7.461, "c": 7.751, "alpha": 92.43, "beta": 99.64, "gamma": 90.62}, "sites": [["N", "2i", 0.1785, 0.8472, 0.9039], ["N", "2i", 0.452, 0.4659, 0.277], ["H", "2i", -0.0452, 0.8415, 0.519], ["H", "2i", 0.0541, 0.6079, 0.9245], ["H", "2i", 0.0117, 0.3735, 0.5718], ["H", "2i", 0.1623, 0.7694, 0.5263], ["H", "2i", 0.2593, 0.4153, 0.8233], ["H", "2i", 0.2242, 0.3406, 0.1521], ["H", "2i", 0.2115, 0.4853, 0.3374], ["H", "2i", 0.2982, 0.2699, 0.3648], ["H", "2i", 0.3282, 0.0657, 0.8765], ["H", "2i", 0.4044, 0.2985, 0.6505], ["H", "2i", 0.3815, 0.7143, 0.3698], ["H", "2i", 0.4457, 0.1039, 0.2241], ["H", "2i", 0.5599, 0.2813, 0.8403], ["Ni", "1a", 0, 0, 0], ["C", "2i", 0.0374, 0.7638, 0.4466], ["C", "2i", 0.0374, 0.8462, 0.2737], ["C", "2i", 0.1651, 0.6672, 0.8867], ["C", "2i", 0.2829, 0.5584, 0.8286], ["C", "2i", 0.2881, 0.3858, 0.2829], ["C", "2i", 0.3183, 0.9209, 0.8613], ["C", "2i", 0.4295, 0.6353, 0.783], ["C", "2i", 0.4448, 0.8245, 0.8035], ["C", "2i", 0.5317, 0.3399, 0.7116], ["O", "2i", 0.0659, 0.2126, 0.8596], ["O", "2i", 0.1334, 0.9783, 0.261]], "relaxed_in": "r²SCAN+rVV10", "starting_structure": "a measured one from the Crystallography Open Database"}, "ground_state": {"method": "r²SCAN+rVV10", "program": "dft", "energy_above_hull_meV_per_atom": 142}, "notes_on_the_results": {"notes": ["The crystal's relaxation moved far from the starting structure.", "Its volume ends 8% smaller and its cell's c ends 6% shorter than in the measured structure from which it began. The calculation leaves out thermal and zero-point expansion.", "The magnetic order is undecided, since the lowest states are too close to rank with confidence. One of them has opposed spins and no net moment, and the values are for another. The spins lie 7.5 Å or more apart and hardly couple, so they would be paramagnetic at all but the lowest temperatures.", "This is the lowest state found from 13 collinear starts. With the full k-points, and relaxed only where that promised a gain, the best other state, in which the share of Ni–Ni pairs that are opposed is all at 7.46 Å, none at 7.75 Å and all at 8.06 Å, lies within 0.1 meV per Ni of it.", "Removing the spin costs 1.7 eV with no atom moved, so that wasn't relaxed."]}}